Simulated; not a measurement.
{"formula": "Ag2ZnScF7", "space_group": "Imm2", "property": "quasiparticle band gap", "method": {"name": "G₀W₀ from r²SCAN with the DFT code's correction for the incomplete basis and the self-energy's off-diagonal terms, without phonons or spin–orbit coupling, but for the values that name the coupling", "program": "The DFT code, with the basis correction and the off-diagonal terms from", "known_error": "In our tests on 29 compounds of Ag, G₀W₀ from r²SCAN with the basis correction and the self-energy's diagonal alone missed 16 measured band gaps by 0.2 eV on average (by 7% in the median) and by 0.4 at worst, and was too wide in 4 and too narrow in 12. It lay from 0.27 eV below to 0.70 eV above the 13 measured optical gaps, which excitons can lower, and differed from them by 9% in the median. Spin–orbit coupling was included in those tests. This record also has the off-diagonal terms, which usually narrow the gaps of Zn's oxides. With them, we have no test against measurement on like compounds."}, "notes": ["For the gap with spin–orbit coupling, each band edge is moved as the coupling moves it in r²SCAN.", "Excitons absorb light below this gap: in our calculations on halides by 0.1 eV in a network with a narrow gap, as in PbI₂, and by 0.5 to 2.3 eV where the gap is wide or the complexes are separate, as in NaCl, LiF and Cs₂TiBr₆.", "Coordinates of k are in the reciprocal axes of the conventional cell."], "structure": {"cell": {"a": 7.445, "b": 10.61, "c": 7.785}, "sites": [["Ag", "4c", 0.2431, 0, 0], ["Ag", "4d", 0, 0.2635, 0.2146], ["Zn", "4c", 0.2477, 0, 0.4661], ["Sc", "4d", 0, 0.2485, 0.7186], ["F", "2a", 0, 0, 0.3762], ["F", "2b", 0, 0.5, 0.0489], ["F", "4d", 0, 0.1552, 0.948], ["F", "4d", 0, 0.3474, 0.4932], ["F", "8e", 0.1979, 0.133, 0.6458], ["F", "8e", 0.1999, 0.3663, 0.7857]], "relaxed_in": "r²SCAN", "starting_structure": "a calculated one from the Materials Cloud three-dimensional crystals database, as copied in the data set Massive Atomic Diversity"}, "values": {"band_gap_eV": 5.91, "gap_type": "indirect", "valence_top_at": "zone-boundary point k = (0.5, 0, 0.5)", "conduction_bottom_at": "Γ", "least_direct_gap_eV": 6.01, "least_direct_gap_at": "Γ", "numerical_error_eV": 0.4, "quasiparticle_weight_at_valence_top": 0.8, "quasiparticle_weight_at_conduction_bottom": 0.86, "gap_between_the_same_states_in_r²SCAN_eV": 2.38, "gap_between_the_same_states_with_bare_exchange_eV": 13.4, "band_gap_with_spin_orbit_eV": 5.85, "least_direct_gap_with_spin_orbit_eV": 5.94}, "ground_state": {"method": "r²SCAN", "program": "dft", "energy_above_hull_meV_per_atom": 12, "band_gap_eV": 2.38, "magnetic_order": "none"}, "notes_on_the_results": {"notes": ["On 16 k-points, with the screening and the empty bands cut off at 100 eV, G₀W₀'s gap is an unconverged 4.94 eV between the two states that form the edges with the basis correction, but before the bands mix. Extrapolating the mesh, from 8 and 16 points, changes that by −0.01 eV. The DFT code's own correction for the incomplete basis, taken from two further runs on that finer mesh, one without it and one with it and with the program's own choice of bands and screening cutoff, changes it by +1.01 eV. The self-energy's off-diagonal terms, which let the bands mix, are from one more run on that mesh, and change the gap by −0.03 eV. The numerical error is about ±0.40 eV, mostly from the basis. The basis's share of that error isn't measured for this crystal, but is taken as 40% of the correction, and at least 0.25 eV. That of the mixing isn't estimated, and is left out.", "G₀W₀ more than doubles r²SCAN's gap, so it depends more than usual on that start. In our tests on 14 such crystals (with an extrapolated basis), a start from HSE06 gave 0.1 to 1.3 eV more, with a median of 0.45.", "Where r²SCAN mixes Zn's filled 3d levels into the valence top, the off-diagonal terms can undo part of that and raise the top, though no second code has checked by how much.", "The weights Z, the gaps between the same states and any remark on the bands' order are for the states before they mix.", "The compact d levels of Ag and Zn converge very slowly with the basis in GW, so where they form a band edge, the gap rests on the DFT code's correction for that basis, and may be off by a few tenths of an eV. Its accuracy isn't established for Zn, where the error may be larger.", "The quasiparticle equation is linearised, but for the off-diagonal terms' effect, which is the difference between its roots with and without them. The weights Z are from the runs without the basis correction.", "The DFT code gives the quasiparticle levels and their correction for the basis, and our own scripts extrapolate them in k-points and interpolate them onto a denser mesh of k-points."]}, "run_times": {"this_property": ["G₀W₀@r²SCAN quasiparticle energies with their ground state (22 atoms, 2×2×2 k-mesh, 808 bands, 100 eV screening cutoff): 39 s on 4 vCPUs (AMD EPYC).", "G₀W₀@r²SCAN quasiparticle energies with their ground state (22 atoms, 16 k-points, 808 bands, 100 eV screening cutoff): 46 s on 16 vCPUs (Intel Xeon).", "r²SCAN single point with band energies (22 atoms, 3×3×3 k-mesh, bands at 1 k-point): 13 s on 4 vCPUs (AMD EPYC).", "G₀W₀@r²SCAN quasiparticle energies without the basis correction, with their ground state (22 atoms, 16 k-points, 808 bands, 100 eV screening cutoff): 5.9 min on 4 vCPUs (Intel Xeon).", "G₀W₀@r²SCAN quasiparticle energies with the basis correction, with their ground state (22 atoms, 16 k-points, 544 bands, 101 eV screening cutoff): 6.3 min on 4 vCPUs (Intel Xeon).", "G₀W₀@r²SCAN quasiparticle energies with the basis correction and off-diagonal terms, with their ground state (22 atoms, 16 k-points, 544 bands, 101 eV screening cutoff): 2.5 min on 4 vCPUs (Intel Xeon).", "r²SCAN+SOC single point with band energies (22 atoms, 3×3×3 k-mesh, with a search for the band edges over many further k-points): 22 s on 16 vCPUs (AMD EPYC).", "Together these used 81 vCPU-minutes."]}}